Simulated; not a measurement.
{"formula": "Cs2NaTaSe4", "space_group": "Fddd", "property": "orbital make-up of the electronic states", "method": {"name": "r²SCAN+rVV10, with Löwdin's projections of the states", "program": "our DFT code", "known_error": "In our tests on 61 crystals, our DFT code and VASP agreed within 0.05 eV on a centre and 1 point on a share nine times in ten, but another choice of orbitals often changes a share by 10 to 60% of itself, and typically moves a centre by 0.1 eV, or by 0.3 for an early metal's d and 0.7 for a metal's p."}, "notes": ["Our DFT code projects the states on free atoms' orbitals, made orthogonal by Löwdin's method, and our own script averages over energy, so counts and shares are approximate.", "A shell's centre is the mean energy of the middle 80% of its filled states, over all its element's atoms, and its marks are the means around their 10% and 90% points. Its count includes its share of the bonds, so a formally empty shell has one too.", "Energies are from the valence-band top, and states are counted down to −17 eV. A shell may have gaps between its marks, so its centre is a mean and needn't be a level. Weight in a distant band can pull a mark far out, and the centre too.", "The shares of the highest filled and the lowest empty state are means over any states that are degenerate with them. Those within 0.3 eV can differ, since a flatter band nearby can outweigh that state.", "The rest of the states lies in shells that aren't named, such as most elements' outer s, or in no orbital, as between the atoms. Most metals' empty p shells aren't projected on, so their neighbours' counts and shares take in part of that weight.", "The empty d shell of Cs isn't projected on, so the other atoms' shares take in part of that weight.", "These states are calculated without spin–orbit coupling, which would split Cs 5p, Se 4p and Ta 5d.", "The remaining notes are on the crystal's structure and ground state.", "The gap in r²SCAN+rVV10 is typically 20 to 30% too narrow, by our tests."], "values": {"filled_shells": {"Cs 5p": {"electrons_per_atom": 6.0, "centre_eV": -7.73, "lower_mark_eV": -7.8, "upper_mark_eV": -7.6}, "Ta 5d": {"electrons_per_atom": 3.7, "centre_eV": null, "lower_mark_eV": null, "upper_mark_eV": -1.6}, "Se 4p": {"electrons_per_atom": 4.8, "centre_eV": -1.34, "lower_mark_eV": -2.5, "upper_mark_eV": -0.3}}, "shares_within_0.3_eV_of_the_valence_band_top_percent": {"Se 4p": 97, "the rest": 2}, "shares_within_0.3_eV_of_the_conduction_band_bottom_percent": {"Ta 5d": 62, "Se 4p": 21, "the rest": 17}, "shares_of_the_highest_filled_state_percent": {"Se 4p": 98, "the rest": 2}, "shares_of_the_lowest_empty_state_percent": {"Ta 5d": 63, "Se 4p": 17, "the rest": 20}}, "structure": {"origin_choice": 2, "cell": {"a": 6.784, "b": 14.208, "c": 24.819}, "sites": [["Cs", "16g", 0.125, 0.125, 0.4445], ["Na", "8a", 0.125, 0.125, 0.125], ["Ta", "8b", 0.125, 0.125, 0.625], ["Se", "32h", 0.0767, 0.2763, 0.9311]], "relaxed_in": "r²SCAN+rVV10", "starting_structure": "a calculated one, made by putting other elements into a structure from the Materials Project or the Crystallography Open Database and relaxing it with the learned potential PET-OMat"}, "ground_state": {"method": "r²SCAN+rVV10", "program": "our DFT code", "energy_above_hull_meV_per_atom": 27, "magnetic_order": "none"}, "notes_on_the_results": {"notes": ["Part of Ta 5d lies far down, among the s bands, which pull its lower mark down to −7.0 eV, and can pull its centre too, which comes out at −2.00 eV, so neither is given as a value.", "The highest energy at which Cs 5p holds most of the states is −7.59 eV, and the next band begins 4.50 eV above that."]}, "run_times": {"this_property": ["Our DFT code, r²SCAN+rVV10 single point with density of states (16 atoms, 5×5×5 k-mesh, 10×10×10 k-mesh for the density of states): 2.1 min on 16 vCPUs (Intel Xeon)."]}}